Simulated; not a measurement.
{"formula": "CoPd12In3", "space_group": "P4/mmm", "property": "electric field gradients and quadrupole couplings", "method": {"name": "r²SCAN", "program": "our DFT code", "known_error": "In our tests on 74 crystals, none a known magnet or with a U, 83 quadrupole couplings lay typically 10% from the measured ones, but small ones can be far off, and in four salts with nearly degenerate d orbitals Fe's Mössbauer splittings were mostly 1.6 to 3 times too large."}, "notes": ["The gradients are for atoms at rest. Vzz is the tensor's principal value of largest size. A coupling is the size of eQVzz/h, for the isotope's tabulated quadrupole moment Q (Stone, IAEA, INDC(NDS)-0833, 2021). A site's number counts its element's sites in the structure's order.", "Spin–orbit coupling is left out, which can move the gradients at and beside In. In our tests it moved some heavy elements' by next to nothing, and Bi's in Bi₂Se₃ by over half.", "The gradients are those of the magnetic state, whose order, uneven filling of the orbitals or slight distortion can give a site a gradient or an asymmetry that the structure's symmetry forbids. Where it makes a site's atoms differ, the largest is given. An NQR line leaves out the hyperfine field of that order, which would split it.", "The remaining notes are on the crystal's structure and ground state.", "r²SCAN puts the magnetic metals Cr, Fe and Co too low in energy beside many of their compounds, so one that has been made can seem unstable, most of all where that element is among its competing phases.", "r²SCAN can give a metal moments that are too large, or that the real one lacks, and can choose the wrong order."], "caution": "Some of these results are doubtful; see the notes after them.", "values": {"sites": {"Co": {"Vzz_1e21_V_per_m2": 1.81, "asymmetry": 0.0, "isotope": "59Co", "quadrupole_coupling_size_MHz": 18.4, "highest_NQR_line_MHz": 3.94}, "Pd1": {"Vzz_1e21_V_per_m2": 1.76, "asymmetry": 0.0, "isotope": "105Pd", "quadrupole_coupling_size_MHz": 28.2, "highest_NQR_line_MHz": 8.45}, "Pd2": {"Vzz_1e21_V_per_m2": -5.03, "asymmetry": 0.0, "isotope": "105Pd", "quadrupole_coupling_size_MHz": 80.2, "highest_NQR_line_MHz": 24.1}, "Pd3": {"Vzz_1e21_V_per_m2": -4.03, "asymmetry": 0.0, "isotope": "105Pd", "quadrupole_coupling_size_MHz": 64.3, "highest_NQR_line_MHz": 19.3}, "Pd4": {"Vzz_1e21_V_per_m2": -2.13, "asymmetry": 0.98, "isotope": "105Pd", "quadrupole_coupling_size_MHz": 34.0, "highest_NQR_line_MHz": 9.04}, "Pd5": {"Vzz_1e21_V_per_m2": -4.19, "asymmetry": 0.09, "isotope": "105Pd", "quadrupole_coupling_size_MHz": 66.9, "highest_NQR_line_MHz": 20.0}, "In1": {"Vzz_1e21_V_per_m2": 0.18, "asymmetry": 0.0, "Vzz_axis": "along c", "isotope": "115In", "quadrupole_coupling_size_MHz": 3.43, "highest_NQR_line_MHz": 0.572}, "In2": {"Vzz_1e21_V_per_m2": -0.42, "asymmetry": 0.0, "Vzz_axis": "along c", "isotope": "115In", "quadrupole_coupling_size_MHz": 7.78, "highest_NQR_line_MHz": 1.3}}}, "structure": {"cell": {"a": 3.977, "c": 15.723}, "sites": [["Co", "1a", 0, 0, 0], ["Pd", "1c", 0.5, 0.5, 0], ["Pd", "1d", 0.5, 0.5, 0.5], ["Pd", "2h", 0.5, 0.5, 0.2434], ["Pd", "4i", 0, 0.5, 0.1163], ["Pd", "4i", 0, 0.5, 0.3716], ["In", "1b", 0, 0, 0.5], ["In", "2g", 0, 0, 0.2446]], "relaxed_in": "r²SCAN", "starting_structure": "a calculated one from the Alexandria database"}, "ground_state": {"method": "r²SCAN", "program": "our DFT code", "energy_above_hull_meV_per_atom": 37, "magnetic_order": "antiferromagnetic"}, "notes_on_the_results": {"notes": ["At In1, a coarser mesh of k-points changes the gradient by 25%.", "At In2, a coarser mesh of k-points changes the gradient by 18%.", "By Löwdin's projections, In1's p orbital along the axis of Vzz holds 0.67 electrons, and the two across it 0.67 each on average; In2's p orbital along the axis of Vzz holds 0.71 electrons, and the two across it 0.68 each on average. These counts move charge from anions to cations, so they compare only between sites with like neighbours, and to about 0.03 electron. In our tests an imbalance of under 0.2 electron followed the gradient poorly.", "The gradient at Pd1, Pd2, Pd3, Pd4 and Pd5 is what is left of large parts that cancel. In our repeats of gradients over 0.3 × 10²¹ V/m² that passed our other checks, our DFT code's and VASP's sizes differed by over a quarter at 3 of 36 sites of Pd and 12 of 55 of Pt.", "At Co, Pd1, Pd2, Pd3, Pd4 and Pd5, a coarser mesh of k-points may change the gradient by up to a quarter, or by 0.04 × 10²¹ V/m² where it is small.", "Where the asymmetry is near 1, Vzz's sign and axis say little."]}, "run_times": {"this_property": ["Our DFT code, r²SCAN single point with electric field gradients, 2 runs (32 atoms, spin-polarised): 2.6 min (128 k-points) and 6.2 min (196 k-points) on 16 vCPUs (Intel Xeon).", "Our DFT code, r²SCAN single point (32 atoms, 324 k-points, spin-polarised): 8.0 min on 16 vCPUs (Intel Xeon).", "Together these used 4.5 vCPU-hours."]}}